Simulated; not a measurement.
{"formula": "MgRuF6", "space_group": "P-31c", "property": "refractive index and optical absorption", "method": {"name": "r²SCAN by independent particles, moved to HSE06's gap, without excitons, local fields, phonons or spin–orbit coupling", "program": "dft", "known_error": "We have no test on magnets, and in our tests on 54 other crystals with direct gaps over 1.2 eV, it missed the refractive index measured below the gap by 3% on average."}, "notes": ["The onsets share the error of HSE06's gap. In our one test on a magnet of a 4d or 5d metal HSE06's gap was about 2 eV wider than the measured one, and in 44 magnetic insulators of 3d metals it missed by 0.7 eV on average.", "The remaining notes are on the crystal's structure and ground state.", "r²SCAN can choose the wrong magnetic order, or give one to a crystal that really has none."], "caution": "Some of these results are doubtful; see the notes after them.", "values": {"refractive_index_at_long_wavelengths": 1.62, "electronic_permittivity": 2.63, "refractive_index_at_589_nm": 1.65, "refractive_index_at_589_nm_by_polarisation": {"across c": 1.65, "along c": 1.66}, "birefringence_at_long_wavelengths": 0.023, "birefringence_at_589_nm": 0.024, "abbe_number": null, "onset_of_direct_absorption_at_1_per_μm_eV": 2.56, "onset_above_band_gap_eV": 0.08, "onset_of_direct_absorption_at_10_per_μm_eV": 4.11, "direct_absorption_at_589_nm_per_μm": 0, "efficiency_of_an_ideal_solar_cell_0.5_μm_thick_by_direct_absorption_percent": 4.7}, "structure": {"cell": {"a": 4.913, "c": 9.283}, "sites": [["Mg", "2c", "1/3", "2/3", 0.25], ["Ru", "2b", 0, 0, 0], ["F", "12i", 0.0231, 0.327, 0.1226]], "relaxed_in": "r²SCAN", "starting_structure": "a calculated one from the Alexandria database"}, "ground_state": {"method": "r²SCAN", "program": "dft", "energy_above_hull_meV_per_atom": 9, "magnetic_order": "antiferromagnetic"}, "notes_on_the_results": {"notes": ["Every transition is moved up by 1.84 eV, which makes the least direct gap 2.48 eV, as in HSE06. That is also its band gap.", "The transition across r²SCAN's least direct gap, at M, is forbidden or nearly so: its Kane energy 2|p|²/m is under 0.01 eV. No transition at that point up to 3.0 eV higher has a mean Kane energy of 1 eV.", "Some polarisation reaches 1 per μm at 2.52 eV, and each has done so by 3.29 eV. But they don't all reach it at once until 5.95 eV. By axis, it is first reached at 2.54 eV across c and 3.28 eV along c.", "Up to 9 eV, the mean ε₂, smoothed by 0.1 eV, has peaks of 0.23 at 2.7 eV, 0.31 at 4.1 eV and 3.1 at 6.3 eV.", "The mean index rises by 0.0719 from 656 to 486 nm, for an Abbe number of 9.1, which doesn't count, since the crystal absorbs at or near those wavelengths.", "Sunlight (AM1.5G) offers 6.5 mA/cm² above the band gap of 2.48 eV, of which a film 500 nm thick on a mirror, with no reflection at its front, absorbs 2.4. With only the radiative loss of a perfect absorber with that gap, a film's efficiency would be 4.7%. That is as uncertain as the absorption near the edge.", "The shift exceeds the gap that it corrects, so the strength of the absorption near the edge is uncertain. Where that absorption is strong, the index is uncertain too, even at long wavelengths. In a magnet one shift for all transitions is crude, and those within an ion's own shell, which colour many such crystals, are missing. Its magnetic order, with its orbitals, has less symmetry than the given structure, and so adds to any difference between polarisations. Domains, or warmth, would average that part out.", "The order of its spins splits polarisations that the given structure makes alike, so the spread of the onsets is unsure, and the birefringence may owe something to that order.", "The remaining notes are on the crystal's structure and ground state.", "The crystal lies 9 meV per atom above another structure of this formula, one built by analogy in space group R-3.", "A distortion to a lower symmetry strains the crystal by up to 0.4% and shifts atoms by up to 0.02 Å, which is averaged out in the structure that is given.", "Without a U, the gap in r²SCAN of a compound with moments on an open d shell can be several times too narrow.", "The ground state leaves out spin–orbit coupling, which is strong on Ru, and can change or remove the moments, and with them the order and any gap."]}, "run_times": {"this_property": ["HSE06 single point with band energies (16 atoms, 45 k-points, bands at 5 k-points, spin-polarised): 54 s on 16 vCPUs (AMD EPYC).", "r²SCAN single point with independent-particle optics (16 atoms, 240 k-points, 120-point k-mesh for the optics, 123 bands, k·p interpolation between the k-points, spin-polarised): 55 s on 16 vCPUs (AMD EPYC).", "r²SCAN single point with independent-particle optics (16 atoms, 240 k-points, 1 k-point for the optics, 31 empty bands, spin-polarised): 65 s on 16 vCPUs (AMD EPYC).", "Together these used 46 vCPU-minutes."]}}